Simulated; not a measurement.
{"property": "core-level binding energies and their shifts (XPS)", "surface": "bare Ni(111)", "species": "What this step leaves on the surface.", "step": "Dissociative adsorption, on bare Ni(111): MoO₂Cl₂ dissociates at its bond to Cl", "equation": "MoO₂Cl₂ → MoO₂Cl* + Cl*", "notation": "A star marks what is bound to the surface.", "molecules": ["MoO₂Cl₂, dichlorodioxomolybdenum"], "structure_from": "r²SCAN+rVV10 in our DFT code relaxed it, after a search with a learned potential. In that functional the step's energy is -3.10 eV, where a negative one is downhill. That doesn't show that the step occurs, and the product may have lower forms.", "series": ["Core levels after a step on several surfaces: MoO₂Cl₂ dissociates at its bond to Cl, changing the surface", "Core levels after a step on bare Ni(111): a precursor of Mo dissociates at its bond to Cl, changing the rest of the precursor"], "slab": "The slab was cut from the bulk crystal, with 4 atomic layers. The lowest 2 are held at the bulk's places. Here its cell has 64 Ni, Mo, 2 O and 2 Cl in all, on 0.83 nm², which makes 1.20 of the added species per nm².", "definition": "A binding energy is the energy that takes one electron out of that atom's core shell, with the other electrons relaxed and the nuclei held, as in the main line of an X-ray photoelectron spectrum (XPS). It counts from the Fermi level. For a shift from a gas, the clean face's work function is added. A shift is this line less the other, so that a positive one is a higher binding energy. Its initial-state part is the change in the depth of the shell's Kohn–Sham level without a hole, and its final-state part is the rest, which is negative where the hole is better screened. Satellites, multiplets and vibrations are left out.", "method": "Plane-wave PAW DFT in VASP 6.6.1, in r²SCAN, RPBE and PBEsol, all on that one structure, with a cutoff of 450 eV, real-space projectors, Gaussian smearing of 0.15 eV, a shifted 3×3 mesh, and the Coulomb kernel cut off across the vacuum. The PAW files are Ni, Mo_sv, O and Cl_GW. Each energy is the difference of two self-consistent total energies, with and without the hole (ΔSCF). The hole is spherical and has no spin, and the rest of the core is frozen. The runs are spin-polarised, with a free moment. The electron goes to the Fermi level. Our own classical correction, for a charge and its mirror image with the calculated dipole, takes out the repulsion of the hole's periodic images. Charges are Bader's, from critic2, and count the hole's own. They're only a rough guide to a shift, since a hole makes its atom's basin swell, and the border between two atoms of one element moves easily. So a species' gain of Bader electrons overstates what the hole draws from the slab, most of all where its atom is bonded to the surface. A bond here is a distance within about 0.4 Å of the sum of two covalent radii.", "scale": "The calculation gives only differences, so each functional is made to match one measured line of each element, which no shift depends on: Mo 3d5/2 at 227.9 eV from the Fermi level in molybdenum (as given by the X-Ray Data Booklet); Cl 2p3/2 at 207.39 eV in HCl gas (as given by Beach, 1985); O 1s at 539.9 eV in H2O gas (as given by Ozaki et al., 2016); Ni 2p3/2 at 852.8 eV from the Fermi level in NiAl (as given by Hsu et al., 1988).", "known_errors": "Our lab check was on faces of metals, clean and with atoms or small molecules. r²SCAN missed 19 measured shifts of the substrate's own top atoms by 0.07 eV on average, or 20% of their mean size (RPBE by 0.06 eV and PBEsol by 0.06 eV), and by 0.1 at most, and had the right sign in 15 of the 15 of 0.2 eV or more. It missed 34 binding energies by 0.20 eV on average, or 0.05% (RPBE by 0.26 eV and PBEsol by 0.27 eV), and by 0.7 at most. In a change of those from one species or surface to another it missed by 0.29 eV, or 23% of the changes' mean size. That met our own marks. It had no case like this one, with such a species on this sort of substrate, so these values' errors may be larger. A transition metal's own line in a compound is less sure: r²SCAN missed 6 measured shifts of Ti, Cr, Fe and Co between gases by 0.45 eV on average, or 18% (HSE06 by 0.30 eV). The scale of Mo and Ni is set in a metallic crystal, and carries over to other materials less well. On such scales r²SCAN's binding energies of gases were off from measurements by -0.1 to +0.1 eV for Sn, -1.2 to -0.3 eV for Ti, -1.1 to -0.3 eV for Cr, +0.3 to +0.4 eV for Fe and +0.2 to +0.9 eV for Co (at most 0.3%), and no other element was tested. A distance between such a line and another element's has that error too, and shifts between like compounds should be surer. On the molecules by which we chose the PAW files, r²SCAN's shifts differed on average from those of all-electron PySCF, whose whole core relaxes, by 0.17 eV for Mo (3%; 4 molecules; 0.04 eV in the final-state part alone), 0.09 eV for Cl (3%; 7 molecules; 0.03 eV in the final-state part alone), 0.03 eV for O (2%; 8 molecules; 0.05 eV in the final-state part alone) and 0.08 eV for Ni (8%; 3 molecules; 0.23 eV in the final-state part alone). In tests on Al, Cu or Ru, a line moved by 0.02 eV on average and 0.07 at most with the holes twice as far apart, at the same coverage (6 holes, in PBEsol); by 0.01 eV on average and 0.02 at most with a finer k-mesh (6 holes, in PBEsol); by 0.04 eV on average and 0.14 at most with a cutoff of 600 eV and exact projectors (6 holes, in r²SCAN). At the top of a tall species the holes' distance moved one by 0.11 eV. No thicker slab of a metal was tested. No shift of a surface species from a free molecule was checked against measurements, and such a one also has the error of the face's vacuum level. The lines are for this coverage, and include the field of the species in the other cells. In three PBEsol tests outside metals, a quarter of the coverage moved a line by 0.14 to 0.37 eV, or 14 to 27% of the species' change to the vacuum level. A line also depends on its structure: bonds 0.02 Å shorter moved one molecule's Hf 4f by 0.22 eV.", "substrate": {"about": "Its own lines are of a hole in a supercell of 27 atoms of the bulk crystal, at the slab's calculated lattice. The scales' crystals have lattices of their own, so even a pure metal's line can differ a little from the one that sets its scale.", "binding_energy_eV": {"Ni 2p3/2": {"r²SCAN": 852.14, "RPBE": 852.08, "PBEsol": 852.1}}, "clean_face's_work_function_eV": {"r²SCAN": 4.94, "RPBE": 4.91, "PBEsol": 5.32}, "work_function_with_the_species_in_r²SCAN_eV": 5.29}, "lines": [{"line": "Mo 3d5/2", "atom": "Mo1", "which_is": "Mo in ClMoO2, bonded to 2 O and Cl, and to Ni of the surface", "atoms_like_it_with_itself": 1, "bond_lengths_ang": {"O": [1.75, 1.76], "Cl": [2.27], "surface Ni": [2.32]}, "height_over_the_clean_face's_outermost_heavy_atom_ang": 2.1, "binding_energy_eV": {"r²SCAN": 229.51, "RPBE": 229.36, "PBEsol": 229.33}, "shifts": [{"from": "free MoO2Cl2's Mo bonded to 2 O and 2 Cl", "eV": {"r²SCAN": -5.16, "RPBE": -4.89, "PBEsol": -4.49}, "initial-state_part_in_r²SCAN_eV": -1.31, "final-state_part_in_r²SCAN_eV": -3.85}], "in_r²SCAN": {"bader_charge_without_and_with_the_hole_e": [1.91, 1.46], "species'_gain_of_bader_electrons_with_the_hole": 1.18, "moment_without_and_with_the_hole_muB": [-0.01, -0.14], "correction_for_the_hole's_images_already_included_eV": 0.0}}, {"line": "Cl 2p3/2", "atom": "Cl2", "which_is": "Cl, bonded to 3 Ni of the surface", "atoms_like_it_with_itself": 1, "bond_lengths_ang": {"surface Ni": [2.29, 2.3, 2.3]}, "height_over_the_clean_face's_outermost_heavy_atom_ang": 1.8, "binding_energy_eV": {"r²SCAN": 198.6, "RPBE": 198.58, "PBEsol": 198.59}, "shifts": [{"from": "free MoO2Cl2's Cl bonded to Mo", "eV": {"r²SCAN": -3.01, "RPBE": -2.94, "PBEsol": -2.65}, "initial-state_part_in_r²SCAN_eV": -0.09, "final-state_part_in_r²SCAN_eV": -2.92}], "in_r²SCAN": {"bader_charge_without_and_with_the_hole_e": [-0.49, -0.03], "species'_gain_of_bader_electrons_with_the_hole": 0.61, "correction_for_the_hole's_images_already_included_eV": -0.01}}, {"line": "O 1s", "atom": "O3", "which_is": "O in ClMoO2, bonded to Mo, and to Ni of the surface", "atoms_like_it_with_itself": 2, "bond_lengths_ang": {"Mo": [1.76], "surface Ni": [1.97]}, "height_over_the_clean_face's_outermost_heavy_atom_ang": 2.1, "binding_energy_eV": {"r²SCAN": 530.02, "RPBE": 530.05, "PBEsol": 530.2}, "shifts": [{"from": "free MoO2Cl2's O bonded to Mo", "eV": {"r²SCAN": -3.44, "RPBE": -3.29, "PBEsol": -2.94}, "initial-state_part_in_r²SCAN_eV": -0.49, "final-state_part_in_r²SCAN_eV": -2.95}], "in_r²SCAN": {"bader_charge_without_and_with_the_hole_e": [-0.89, -0.64], "species'_gain_of_bader_electrons_with_the_hole": 0.86, "correction_for_the_hole's_images_already_included_eV": -0.01}}, {"line": "Cl 2p3/2", "atom": "Cl4", "which_is": "Cl in ClMoO2, bonded to Mo", "atoms_like_it_with_itself": 1, "bond_lengths_ang": {"Mo": [2.27]}, "height_over_the_clean_face's_outermost_heavy_atom_ang": 3.6, "binding_energy_eV": {"r²SCAN": 198.47, "RPBE": 198.46, "PBEsol": 198.44}, "shifts": [{"from": "free MoO2Cl2's Cl bonded to Mo", "eV": {"r²SCAN": -3.14, "RPBE": -3.06, "PBEsol": -2.8}, "initial-state_part_in_r²SCAN_eV": -0.8, "final-state_part_in_r²SCAN_eV": -2.34}], "in_r²SCAN": {"bader_charge_without_and_with_the_hole_e": [-0.52, 0.03], "species'_gain_of_bader_electrons_with_the_hole": 0.77, "correction_for_the_hole's_images_already_included_eV": -0.1}}, {"line": "Ni 2p3/2", "atom": "Ni5", "which_is": "surface Ni bonded to 9 Ni, and to Cl of the species", "atoms_like_it_with_itself": 3, "bond_lengths_ang": {"Ni": "2.40 to 2.52", "species Cl": [2.3]}, "height_over_the_clean_face's_outermost_heavy_atom_ang": 0.0, "doubt": "The atom has a moment, so its measured line is split by the hole's spin, and this is only about the mean of those parts.", "binding_energy_eV": {"r²SCAN": 851.91, "RPBE": 851.83, "PBEsol": 851.86}, "shifts": [{"from": "the substrate's own line", "eV": {"r²SCAN": -0.23, "RPBE": -0.24, "PBEsol": -0.24}, "initial-state_part_in_r²SCAN_eV": -0.28, "final-state_part_in_r²SCAN_eV": 0.05}], "in_r²SCAN": {"bader_charge_without_and_with_the_hole_e": [0.12, 0.25], "moment_without_and_with_the_hole_muB": [0.75, -0.04], "range_of_the_like_atoms'_initial-state_shifts_from_this_one_eV": [-0.09, 0.01], "correction_for_the_hole's_images_already_included_eV": 0.0}}, {"line": "Ni 2p3/2", "atom": "Ni6", "which_is": "surface Ni bonded to 9 Ni, and to Mo of the species", "atoms_like_it_with_itself": 1, "bond_lengths_ang": {"Ni": "2.41 to 2.55", "species Mo": [2.32]}, "height_over_the_clean_face's_outermost_heavy_atom_ang": 0.0, "doubt": "The atom has a moment, so its measured line is split by the hole's spin, and this is only about the mean of those parts.", "binding_energy_eV": {"r²SCAN": 852.62, "RPBE": 852.52, "PBEsol": 852.52}, "shifts": [{"from": "the substrate's own line", "eV": {"r²SCAN": 0.48, "RPBE": 0.44, "PBEsol": 0.41}, "initial-state_part_in_r²SCAN_eV": 0.05, "final-state_part_in_r²SCAN_eV": 0.43}], "in_r²SCAN": {"bader_charge_without_and_with_the_hole_e": [-0.25, -0.05], "moment_without_and_with_the_hole_muB": [0.4, -0.02], "correction_for_the_hole's_images_already_included_eV": 0.0}}, {"line": "Ni 2p3/2", "atom": "Ni7", "which_is": "surface Ni bonded to 9 Ni, and to O of the species", "atoms_like_it_with_itself": 2, "bond_lengths_ang": {"Ni": "2.41 to 2.57", "species O": [1.98]}, "height_over_the_clean_face's_outermost_heavy_atom_ang": 0.1, "doubt": "The atom has a moment, so its measured line is split by the hole's spin, and this is only about the mean of those parts.", "binding_energy_eV": {"r²SCAN": 852.1, "RPBE": 852.02, "PBEsol": 852.04}, "shifts": [{"from": "the substrate's own line", "eV": {"r²SCAN": -0.04, "RPBE": -0.06, "PBEsol": -0.06}, "initial-state_part_in_r²SCAN_eV": -0.14, "final-state_part_in_r²SCAN_eV": 0.1}], "in_r²SCAN": {"bader_charge_without_and_with_the_hole_e": [0.14, 0.28], "moment_without_and_with_the_hole_muB": [0.66, -0.04], "correction_for_the_hole's_images_already_included_eV": 0.0}}], "agreement_of_the_functionals": {"shifts_whose_sign_they_agree_on": 6, "shifts_whose_sign_they_disagree_on": 0, "other_shifts_within_0.1_eV_of_zero_in_one_or_more": 1, "their_mean_span": "0.28 eV, or 13% of the shifts' mean size"}, "clean_face's_top_atoms'_binding_energies_in_r²SCAN_eV": ["Ni bonded to 9 Ni, 0.0 Å deep: 851.83", "Ni bonded to 12 Ni, 2.0 Å deep: 852.06"], "structure": {"about": "In Å, with z along the outward normal. The atoms with lines are numbered, and the rest of the species and the slab's nearest atoms follow.", "cell_ang": [[9.801, 0.0, 0.0], [-4.901, 8.488, 0.0], [0.0, 0.0, 20.0]], "atoms": ["Mo1 0.00 0.00 0.00", "Cl2 -3.70 -1.67 -0.24", "O3 -1.38 1.09 0.00", "Cl4 -0.05 -1.67 1.54", "Ni5 -3.67 -3.13 -2.02", "Ni6 0.02 -1.01 -2.09", "Ni7 1.29 1.18 -1.97", "O 1.45 0.98 0.00", "Ni -1.27 1.19 -1.96", "Ni -4.93 -0.95 -2.03", "Ni -2.43 -0.97 -2.02", "Ni -4.90 -5.19 -2.07", "Ni 0.00 -2.38 -4.07", "Ni 1.23 -3.09 -2.06", "Ni 3.70 1.18 -2.07", "Ni -1.24 -0.26 -4.01", "Ni -3.67 -4.49 -4.02", "Ni -1.19 -3.11 -2.08", "Ni -2.43 -5.20 -2.07", "Ni 1.23 -0.25 -4.05", "Ni 2.46 -0.99 -2.07", "Ni 2.44 1.86 -4.04", "Ni -2.45 -2.37 -4.05", "Ni -4.89 -2.38 -4.05", "Ni -6.15 -3.11 -2.08", "Ni 0.00 1.85 -4.01", "Ni 6.10 1.20 -2.08", "Ni -7.36 -5.19 -2.07", "Ni 2.45 -2.37 -4.05", "Ni -1.22 -4.49 -4.05", "Ni -6.12 -4.50 -4.05", "Ni 3.69 -0.27 -4.02"]}, "run_times": ["the ground state of a slab in VASP, in PBEsol and then RPBE and then r²SCAN (69 atoms): 7,434 s on 16 vCPUs (AMD EPYC).", "a core hole of a slab in VASP, in PBEsol and then RPBE and then r²SCAN, 7 runs (69 atoms): 4,181 to 10,940 s each on 16 vCPUs (AMD EPYC, Intel Xeon)."]}